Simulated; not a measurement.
{"material": "amorphous In₇₃Si₂₇ oxide", "nominal_atomic_percent": {"In": 27.7, "O": 62.05, "Si": 10.25}, "how_its_cells_were_made": "The learned potential PET-MAD-S 1.6 cooled 6 melts of about 101 atoms (starting temperature 3400 to 4100 K) at 76 to 91 K/ps, with its pressure corrected to DFT's, to 45% of their starting temperature, and then to 300 K in a few ps. VASP, in r²SCAN+rVV10 without spin, then relaxed each glass's atoms and volume at 0 K. Springs kept the hot anions from pairing. So fast a quench leaves more disorder than a real glass has, and the composition may really crystallise or unmix.", "cells": 6, "density": {"method": "The volume that VASP's r²SCAN+rVV10 gave after the learned potential's quench.", "known_error": "It was 4% from the measured density (root mean square) in 45 oxide glasses and dense films.", "g_per_cm3": 5.75}, "thermal_conductivity": {"method": "Calculated by the harmonic theory of Allen and Feldman, in r²SCAN+rVV10 without spin, by our plane-wave PAW DFT code. That relaxed each cell's atoms again at its volume, to 0.003 eV/Å, and found its force constants by perturbation theory, at 500 eV and Γ. They were interpolated to 4×4×4 wavevectors, with the long-ranged forces of the Born charges. A mode's diffusivity sums its couplings to the others by the heat flux, and we gave that sum's delta function a Gaussian's standard deviation of 1.1 meV, which is four spacings of the lower half of the modes. The modes have Bose–Einstein statistics, and the structure is frozen at every temperature. Anharmonicity, the long free paths of sound waves, any electrons' heat and a film's interfaces are left out.", "known_error": "It usually reads low, and it failed its check on films. For about 55 bulk oxide glasses at room temperature, it gave a median 0.8 of the measured value, and 0.65 to 1.1 for eight in ten. About a quarter of those were measured as diffusivities, which we multiplied by our own heat capacities. For 19 oxide and nitride films the median was 0.8 too, but that range was 0.5 to 1.6, and it predicted the changes between one laboratory's films no better than assuming none. In–Zn and In–Ga–Zn oxides read 0.45 to 0.75, and no oxide of Hf or Zr could be checked. Other temperatures are nearly unchecked, and the cold values can be much lower still, as Si₃N₄'s was at 100 K.", "numerical_tests": "In tests on three to fourteen oxide cells each, other k-points, a higher cutoff or HSE06 moved the value at 300 K by under 2%. Twice the atoms moved Al₂O₃'s by 2%, and SiO₂'s by −1 ± 8%. VASP's force constants, with our own sum, agreed within 3% in two cells.", "at_300_k_w_per_m_k": 0.67, "its_standard_error_over_the_cells": 0.01, "by_cell_at_300_k_w_per_m_k": {"1": 0.661, "2": 0.644, "3": 0.682, "4": 0.718, "5": 0.681, "6": 0.632}, "thermal_diffusivity_at_300_k_mm2_per_s": 0.285, "by_temperature_w_per_m_k": {"100 K": 0.394, "150 K": 0.507, "200 K": 0.582, "250 K": 0.633, "300 K": 0.67, "400 K": 0.715, "500 K": 0.741, "600 K": 0.757}}, "minimum_thermal_conductivity": {"method": "Cahill and Pohl's formula, for comparison, with the speeds of sound from Voigt's averages of VASP's r²SCAN+rVV10 elastic constants. For those a learned potential proposed how the ions follow a strain.", "known_error": "For about 75 oxides and nitrides, the value at 300 K was a median 1.0 times the measured one, and 0.7 to 1.6 for eight in ten. Such cells' Young's moduli average about a fifth under the measured ones, so the speeds are probably a tenth low.", "longitudinal_and_transverse_speeds_km_per_s": [5.07, 2.53], "at_300_k_w_per_m_k": 0.92, "at_high_temperature_w_per_m_k": 1.0}, "thermodynamics": {"method": "Our harmonic sums over the same r²SCAN+rVV10 modes of our DFT code, at constant volume.", "known_error": "They weren't checked against measurements. They leave out anharmonicity, expansion, the glass transition and the configurational entropy.", "heat_capacity_j_per_g_k": {"100 K": 0.18, "150 K": 0.261, "200 K": 0.324, "250 K": 0.372, "300 K": 0.409, "400 K": 0.458, "500 K": 0.488, "600 K": 0.507}, "vibrational_entropy_at_300_k_j_per_k_and_mole_of_atoms": 20.0, "zero_point_energy_mev_per_atom": 73.2}, "vibrations": {"method": "Our sums over the same harmonic r²SCAN+rVV10 modes and Allen–Feldman diffusivities of our DFT code, with the cells pooled. A participation ratio is 1 where all atoms share a mode's energy equally.", "known_error": "They weren't checked against measurements. In four cells of various glasses, VASP's wavenumbers agreed within about 5 cm⁻¹ (root mean square). So small a cell describes the lowest band poorly, and overstates a localised mode's participation ratio.", "columns": ["per cent of the modes", "their mean diffusivity in mm²/s", "per cent of the conductivity at 300 K", "their mean participation ratio at Γ", "per cent of the infrared intensity at Γ, by the Born charges of every cell"], "by_wavenumber_per_cm": {"0 to 100": [10.4, 0.524, 25.9, 0.23, 1.3], "100 to 200": [19.6, 0.378, 34.2, 0.33, 6.7], "200 to 300": [15.2, 0.244, 15.9, 0.37, 10.5], "300 to 400": [11.5, 0.175, 7.7, 0.28, 10.3], "400 to 500": [12.0, 0.189, 7.5, 0.27, 15.4], "500 to 600": [11.7, 0.186, 6.1, 0.24, 14.4], "600 to 700": [6.0, 0.1, 1.4, 0.11, 5.1], "700 to 800": [1.9, 0.035, 0.1, 0.05, 2.8], "800 to 900": [4.8, 0.078, 0.5, 0.08, 13.1], "900 to 1000": [4.8, 0.129, 0.7, 0.1, 14.3], "1000 to 1100": [1.8, 0.083, 0.1, 0.06, 5.3], "1100 to 1200": [0.3, 0.044, 0.0, 0.02, 0.9]}}, "dielectric_response": {"method": "Perturbation theory in r²SCAN+rVV10 by our DFT code, on a shifted 2×2×2 mesh, with the ions' part from the harmonic modes at Γ. One soft mode can dominate that part in a cell, so these are medians over every cell.", "known_error": "These weren't themselves checked against measurements. In 356 oxide cells both constants were a median 2% above those of a method in VASP, whose static constant erred by about 25% against measured oxides. That one was 1.6 to 1.8 times too high for five of nine films with much La or Zr, and only 0.4 to 0.6 of the four highest measured constants, those of Nb₂O₅, SrTa₂O₆, LaLuO₃ and a bismuth borate.", "electronic_dielectric_constant": 3.76, "static_dielectric_constant": 12.9, "mean_born_charges_e": {"In": 3.26, "O": -1.99, "Si": 3.25}}, "run_times": ["r²SCAN+rVV10 relaxation, perturbation theory with a field and Allen–Feldman sums in our DFT code, 6 runs (100 to 103 atoms): 554 to 621 s each on 16 vCPUs (AMD EPYC)."]}